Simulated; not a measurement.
{"formula": "As2Te3", "space_group": "C2/m", "property": "a dopant's or impurity's charge states, levels and formation energy", "of": {"defect": "W on As's site", "site": ["As", "4i", 0.2951, 0, 0.8586]}, "series": ["Guests on As's site in As2Te3 (C2/m)", "W on As's site in different crystals"], "results": {"r²SCAN+rVV10": {"method": {"name": "r²SCAN+rVV10 supercell at one k-point, searched from several starting structures in PBEsol, corrected for its size, and set against HSE06's band edges, with the energies of the states that are stable or nearly so from a larger supercell of 100 atoms at four k-points", "program": "VASP 6.6.1 for the supercells and the alignment of the band edges, and our DFT code for the host's permittivities, gap in HSE06 and competing phases, with our own scripts for the search, the relaxations and the size correction", "known_error": "As it's run here, against 33 measured levels of 4d and 5d metals on a site (21 in Si or Ge), this method was 0.18 eV off on average, or 14% of the gap (35% at worst), and mostly too high, where guessing mid-gap is 26% off. Any that it didn't find in the gap (5) count as at its edge. That passed our mark. For impurities of all sorts it missed our pass mark in Ge, since it lacked over a fifth of the levels and it often mistook the change from one guest to another: 29 levels were 24% of the gap off on average, and mostly too high. The tests of the method as it's run here weren't blind: the calculation, and our rules for which values count, were refined after results on those cases had been seen, though nothing was fitted to them. Formation energies were checked only for 8 interstitial 3d metals in Si, and were 0.43 eV (16%) from measured ones on average, and mostly too low.", "formation_energies": "They are VASP's, all lowered by 0.03 eV, which is our DFT code's difference from it on single points at a charge of +1, each with its own elements. That is because VASP's PAW files here are lighter."}, "values": {"host_band_gap_in_HSE06_eV": 0.76, "stable_charges": null, "transition_levels": [{"charges": "+3/+2", "above_valence_band_eV": 0.17, "below_conduction_band_eV": 0.59}, {"charges": "+2/+1", "above_valence_band_eV": 0.18, "below_conduction_band_eV": 0.58}, {"charges": "+1/0", "above_valence_band_eV": null, "below_conduction_band_eV": null}], "formation_energy_with_fermi_level_at_valence_band_top_eV": {"+3": 0.45, "+2": 0.61, "+1": 0.8, "0": null}, "formation_energy_with_fermi_level_in_mid_gap_eV": 1.18, "growth_for_these_energies": {"favours_the_defect": "most", "chemical_potentials_from_elements_at_0_K_eV": {"W": -0.32, "As": 0.0}, "in_equilibrium_with": ["elemental As", "solid WTe₂ from the Materials Project"]}, "unpaired_electrons": {"+3": 0, "+2": 1, "+1": 2}, "capture_of_a_carrier": {"check_of_the_relaxation_energy": {"method": "r²SCAN+rVV10 in VASP, on its own structures, corrected for each cell's size", "in_the_first_supercell_at_one_k_point_eV": 0.11, "in_100_atoms_with_four_k_points_eV": 0.14, "doubt": "With the atoms held in the first supercell, that method's carrier may be mixed with its band, so that value isn't settled."}, "charge_before": 2, "captures": "electron", "zero_phonon_line_eV": 0.58, "relaxation_energy_eV": null, "mean_phonon_energy_meV": null, "huang_rhys_factor": null, "classical_barrier_to_nonradiative_capture_eV": null, "emission_peak_if_radiative_eV": null, "emission_width_at_300_K_eV": null}}, "bader_charges": {"method": "Bader's partition of r²SCAN+rVV10's density in our DFT code, on VASP's structures and spins, in units of e. They are usually much smaller than formal charges.", "by_the_cell's_charge": {"+3": {"guest": 0.97, "atom_that_it_replaces": 0.23, "nearest_neighbours": [{"element": "Te", "count": 6, "mean_charge": -0.14, "in_the_perfect_crystal": -0.12}]}, "+2": {"guest": 0.94, "atom_that_it_replaces": 0.23, "nearest_neighbours": [{"element": "Te", "count": 6, "mean_charge": -0.19, "in_the_perfect_crystal": -0.12}]}, "+1": {"guest": 0.91, "atom_that_it_replaces": 0.23, "nearest_neighbours": [{"element": "Te", "count": 6, "in_the_perfect_crystal": -0.12}]}, "−1": {"guest": 0.84, "atom_that_it_replaces": 0.23, "nearest_neighbours": [{"element": "As", "count": 1, "mean_charge": -0.1, "in_the_perfect_crystal": 0.08}, {"element": "Te", "count": 6, "mean_charge": -0.23, "in_the_perfect_crystal": -0.12}]}}}, "second_code": {"method": "Our DFT code repeated the stable states in r²SCAN+rVV10 as single points on VASP's structures and spins, with its own PAW files and its own energies of the elements. It then searched each for a lower electronic state, with the spin free and the atoms held. The structures, the band edges, any change in a larger supercell and any hydrogen-like estimate are taken from the first calculation, so those aren't checked.", "levels_above_valence_band": {"(+3/+2)": {"VASP_eV": 0.17, "dft_eV": 0.15, "difference_as_percent_of_the_gap": -2.4}, "(+2/+1)": {"VASP_eV": 0.18, "dft_eV": 0.18, "difference_as_percent_of_the_gap": -0.5}}, "formation_energy_from_the_elements_in_mid_gap": {"VASP_eV": 0.89, "dft_eV": 0.86, "difference_as_percent": -3.5}, "search_by_charge": {"+3": "It found no state more than 0.05 eV lower.", "+2": "It found no state more than 0.05 eV lower.", "+1": "It found no state more than 0.05 eV lower.", "−1": "It found no state more than 0.05 eV lower."}}, "g0w0": {"method": "Our DFT code ran G₀W₀ from r²SCAN, without spin–orbit coupling, on the host's own cell, with a k-mesh of 4×4×2, and on the defect's closed shells, with the supercell's 50 sites and one k-point. A closed shell's quasiparticle gives the level with the atoms held, and our own code corrects that for the cell's size, taking its charge as a point. VASP's energy of the relaxation that follows is added where an electron leaves, and subtracted where one arrives. A level that takes several electrons at once is the mean of its steps. These levels weren't converged in the cell's size or checked against measurements, and a d or f level can depend strongly on the functional from which G₀W₀ starts.", "host's_gap_eV": 0.74, "levels": {"(+3/+2)": {"r²SCAN+rVV10's_level_as_percent_of_HSE06's_gap": 22, "G₀W₀'s_level_above_its_valence_band_eV": 0.23, "as_percent_of_its_gap": 31, "steps": [{"from_charge": 3, "to_charge": 2, "G₀W₀'s_level_with_the_atoms_held_eV": 0.44, "r²SCAN+rVV10's_relaxation_energy_eV": 0.17, "change_in_a_larger_supercell_eV": -0.04}]}}}}, "HSE06": {"method": {"name": "HSE06 supercell at one k-point, with the atoms relaxed from where r²SCAN+rVV10 left them after a search in PBEsol, and corrected for its size, with r²SCAN+rVV10's changes of energy in a larger supercell of 100 atoms at four k-points", "program": "Our DFT code, after the semilocal runs in VASP 6.6.1, with our own scripts for the search, the relaxations and the size correction", "known_error": "As it's run here, against 33 measured levels of 4d and 5d metals on a site (21 in Si or Ge), this method was 0.12 eV off on average, or 10% of the gap (32% at worst), and mostly too high, where guessing mid-gap is 26% off. Any that it didn't find in the gap (6) count as at its edge. That passed our mark. For impurities of all sorts it missed our pass mark in Ge, since it lacked over a fifth of the levels and it often mistook the change from one guest to another: 30 levels were 24% of the gap off on average, and mostly too high. The tests of the method as it's run here weren't blind: the calculation, and our rules for which values count, were refined after results on those cases had been seen, though nothing was fitted to them."}, "values": {"host_band_gap_eV": 0.73, "stable_charges": null, "transition_levels": [{"charges": "+3/+2", "above_valence_band_eV": 0.06, "below_conduction_band_eV": 0.67}, {"charges": "+2/+1", "above_valence_band_eV": 0.1, "below_conduction_band_eV": 0.63}, {"charges": "+1/-1", "above_valence_band_eV": null, "below_conduction_band_eV": null}]}}, "DD-RSH-CAM": {"method": {"name": "DD-RSH-CAM supercell at one k-point, with the atoms relaxed from where r²SCAN+rVV10 left them after a search in PBEsol, and corrected for its size, with r²SCAN+rVV10's changes of energy in a larger supercell of 100 atoms at four k-points", "program": "Our DFT code, after the semilocal runs in VASP 6.6.1, with our own scripts for the search, the relaxations and the size correction", "known_error": "As it's run here, against 31 measured levels of 4d and 5d metals on a site (21 in Si or Ge), this method was 0.17 eV off on average, or 13% of the gap (32% at worst), and mostly too high, where guessing mid-gap is 25% off. Any that it didn't find in the gap (6) count as at its edge. That passed our mark. It gave no value for 2 more. For impurities of all sorts it missed our pass mark in Ge, since it lacked over a fifth of the levels and it often mistook the change from one guest to another: 30 levels were 23% of the gap off on average, and mostly too high. The tests of the method as it's run here weren't blind: the calculation, and our rules for which values count, were refined after results on those cases had been seen, though nothing was fitted to them."}, "values": {"host_band_gap_eV": 0.61, "stable_charges": null, "transition_levels": [{"charges": "+3/+1", "above_valence_band_eV": 0.0, "below_conduction_band_eV": 0.6}, {"charges": "+1/-1", "above_valence_band_eV": null, "below_conduction_band_eV": null}]}}}, "formation_energy_from_the_elements_in_mid_gap": {"about": "The guest comes from its element at 0 K, and any atom that it replaces returns to its own, so no compound limits their chemical potentials. The Fermi level is in the middle of HSE06's gap, and each method has its own lowest charge there. The elements have r²SCAN's structures and magnetic orders in each method, but for weak moments and moves worth under 0.05 eV, and any change that r²SCAN found in a larger supercell is added in each. Unless it's noted otherwise, the r²SCAN and rev-vdW-DF2 values are VASP's, shifted by our DFT code's difference from it on single points in r²SCAN. The HSE06 value comes from the same code and supercells as its levels, with no dispersion forces. The rev-vdW-DF2 value comes from single points in VASP on r²SCAN's structures and spins, at each charge within 0.5 eV of the lowest in r²SCAN. HSE06's and rev-vdW-DF2's formation energies haven't been checked against measurements.", "r²SCAN+rVV10": {"program": "VASP, shifted towards our DFT code", "charge": 1, "energy_eV": 0.86}, "HSE06": {"no_value": "It isn't settled in this method."}, "rev-vdW-DF2": {"program": "VASP, shifted towards our DFT code", "charge": 1, "energy_eV": 1.19}, "agreement": {"on_the_sign": "they agree", "spread_eV": 0.33, "spread_as_percent_of_the_mean_size": 32}}, "explaining_quantities": {"about": "These are for the first supercell, and the charges that came out stable, except those whose energy is only an estimate. Each functional relaxes from the last one's structure, and stops once it's predicted to gain under 8 meV more (16 in r²SCAN, after its first step), so distances may be a few hundredths of an Å off its own minimum, or still the last one's. One k-point can split bonds that should be equal, by as much as 6% for a soft centre in a narrow gap, and so a splitting of that size doesn't show a real distortion. A guest's move off its site may be false too. Orbitals are Kohn–Sham ones at the supercell's one k-point, which misses the band edges, and count from that functional's own valence-band top with no correction for the cell's charge, so they aren't transition levels. The nearest atoms needn't all be bonded.", "host_band_edges_on_r²SCAN+rVV10's_structure_with_the_mean_potentials_aligned": {"r²SCAN+rVV10": {"valence_band_top_eV": 0.0, "conduction_band_bottom_eV": 0.52}, "HSE06": {"valence_band_top_eV": -0.15, "conduction_band_bottom_eV": 0.61}}, "host_static_permittivity_in_r²SCAN_principal_values": [21.2, 119.8, 139.8], "r²SCAN+rVV10": {"moments_and_shares": "within VASP's atomic spheres", "nearest_atoms_of_the_replaced_atom_Å": {"Te": [2.83, 2.83, 2.92, 2.92, 3.0]}, "by_charge": {"+3": {"is_settled": false, "nearest_atoms_Å": {"Te": [2.75, 2.79, 2.8, 2.81]}, "guest_off_its_site_Å": 0.01, "largest_move_of_a_host_atom_Å": 0.37, "the_cell's_moment_μB": 0, "highest_filled_orbital": {"eV": -0.2, "percent_on_the_guest": 6}, "lowest_empty_orbital": {"eV": 0.36, "percent_on_the_guest": 45}}, "+2": {"is_settled": false, "nearest_atoms_Å": {"Te": [2.7, 2.76, 2.77, 2.82]}, "guest_off_its_site_Å": 0.12, "largest_move_of_a_host_atom_Å": 0.62, "the_cell's_moment_μB": 1, "moment_on_the_guest_μB": 0.9, "highest_filled_orbital": {"eV": 0.02, "percent_on_the_guest": 28}, "lowest_empty_orbital": {"eV": 0.37, "percent_on_the_guest": 43}}, "+1": {"is_settled": false, "nearest_atoms_Å": {"Te": [2.77, 2.78, 2.79]}, "guest_off_its_site_Å": 0.15, "largest_move_of_a_host_atom_Å": 0.55, "the_cell's_moment_μB": 2, "moment_on_the_guest_μB": 1.51, "highest_filled_orbital": {"eV": 0.09, "percent_on_the_guest": 30}, "lowest_empty_orbital": {"eV": 0.37, "percent_on_the_guest": 46}}, "-1": {"is_settled": false, "nearest_atoms_Å": {"Te": [2.79, 2.79, 2.79, 2.79, 2.8, 2.88]}, "guest_off_its_site_Å": 0.58, "largest_move_of_a_host_atom_Å": 0.69, "the_cell's_moment_μB": 2, "moment_on_the_guest_μB": 1.32, "highest_filled_orbital": {"percent_on_the_guest": 37}, "lowest_empty_orbital": {"eV": 0.67, "percent_on_the_guest": 33}}}}, "HSE06": {"moments_and_shares": "Hirshfeld's and Voronoi's, in our DFT code", "nearest_atoms_of_the_replaced_atom_Å": {"Te": [2.7, 2.82, 2.82, 2.91, 2.92, 2.99]}, "by_charge": {"+3": {"is_settled": false, "nearest_atoms_Å": {"Te": [2.72, 2.79, 2.79, 2.8]}, "guest_off_its_site_Å": 0.01, "largest_move_of_a_host_atom_Å": 0.35, "the_cell's_moment_μB": 0, "highest_filled_orbital": {"eV": -0.21, "percent_on_the_guest": 2}, "lowest_empty_orbital": {"eV": 0.64, "percent_on_the_guest": 29}}, "+2": {"is_settled": false, "nearest_atoms_Å": {"Te": [2.69, 2.76, 2.76, 2.82]}, "guest_off_its_site_Å": 0.14, "largest_move_of_a_host_atom_Å": 0.64, "the_cell's_moment_μB": 1, "moment_on_the_guest_μB": 0.98, "highest_filled_orbital": {"eV": -0.05, "percent_on_the_guest": 11}, "lowest_empty_orbital": {"eV": 0.6, "percent_on_the_guest": 29}}, "+1": {"is_settled": false, "nearest_atoms_Å": {"Te": [2.77, 2.79, 2.79]}, "guest_off_its_site_Å": 0.17, "largest_move_of_a_host_atom_Å": 0.56, "the_cell's_moment_μB": 2, "moment_on_the_guest_μB": 1.56, "highest_filled_orbital": {"eV": 0.03, "percent_on_the_guest": 13}, "lowest_empty_orbital": {"eV": 0.61, "percent_on_the_guest": 31}}, "-1": {"is_settled": false, "nearest_atoms_Å": {"Te": [2.79, 2.79, 2.8, 2.8, 2.82, 2.87]}, "guest_off_its_site_Å": 0.6, "largest_move_of_a_host_atom_Å": 0.68, "the_cell's_moment_μB": 2, "moment_on_the_guest_μB": 1.4, "highest_filled_orbital": {"eV": 0.11, "percent_on_the_guest": 18}, "lowest_empty_orbital": {"eV": 1.0, "percent_on_the_guest": 9}}}}, "DD-RSH-CAM": {"moments_and_shares": "Hirshfeld's and Voronoi's, in our DFT code", "nearest_atoms_of_the_replaced_atom_Å": {"Te": [2.72, 2.82, 2.82, 2.93, 2.93, 2.99]}, "by_charge": {"+3": {"is_settled": false, "nearest_atoms_Å": {"Te": [2.72, 2.72, 2.77, 2.8, 2.81]}, "guest_off_its_site_Å": 0.01, "largest_move_of_a_host_atom_Å": 0.37, "the_cell's_moment_μB": 0, "highest_filled_orbital": {"eV": -0.21, "percent_on_the_guest": 3}, "lowest_empty_orbital": {"eV": 0.49, "percent_on_the_guest": 28}}, "+1": {"is_settled": false, "nearest_atoms_Å": {"Te": [2.78, 2.79, 2.79]}, "guest_off_its_site_Å": 0.16, "largest_move_of_a_host_atom_Å": 0.55, "the_cell's_moment_μB": 2, "moment_on_the_guest_μB": 1.6, "highest_filled_orbital": {"eV": 0.0, "percent_on_the_guest": 12}, "lowest_empty_orbital": {"eV": 0.42, "percent_on_the_guest": 30}}, "-1": {"is_settled": false, "nearest_atoms_Å": {"Te": [2.79, 2.79, 2.79, 2.81, 2.81, 2.86]}, "guest_off_its_site_Å": 0.59, "largest_move_of_a_host_atom_Å": 0.69, "the_cell's_moment_μB": 2, "moment_on_the_guest_μB": 1.4, "highest_filled_orbital": {"eV": 0.09, "percent_on_the_guest": 14}, "lowest_empty_orbital": {"eV": 0.84, "percent_on_the_guest": 14}}}}}, "structure": {"host": {"relaxed_in": "r²SCAN+rVV10", "relaxed_by": "our DFT code", "cell": {"a": 14.613, "b": 4.022, "c": 9.989, "beta": 94.73}, "sites": [["As", "4i", 0.1175, 0, 0.4386], ["As", "4i", 0.2951, 0, 0.8586], ["Te", "4i", 0.1283, 0, 0.9679], ["Te", "4i", 0.2785, 0, 0.3361], ["Te", "4i", 0.4653, 0, 0.7121]], "starting_structure": "a measured one from the Crystallography Open Database"}, "defect_in_r²SCAN+rVV10": {"supercell_vectors_Å": [[-0.856, 0.0, 9.952], [7.307, -10.054, 0.024], [7.307, 10.054, 0.024]], "the_16_nearest_atoms_from_the_guest_by_charge_Å": {"+3, not settled": [["Te", -2.26, 0.0, 1.16], ["Te", 1.05, -1.96, 1.61], ["Te", 1.05, 1.97, 1.6], ["Te", 2.37, 0.0, -1.47], ["Te", -0.85, -1.96, -1.82], ["Te", -0.85, 1.96, -1.82], ["As", -1.37, -2.19, 2.94], ["As", -1.37, 2.2, 2.93], ["As", 1.53, -2.13, -3.02], ["As", 1.53, 2.13, -3.01], ["As", -0.03, -4.24, 0.0], ["As", -0.02, 4.25, 0.0], ["As", -2.24, 0.0, -4.18], ["Te", 2.8, 0.0, 3.9], ["Te", -2.49, 4.03, 1.12], ["Te", -2.5, -4.03, 1.12]], "+2, not settled": [["Te", -2.38, 0.05, 1.19], ["Te", 2.32, -0.05, -1.37], ["Te", 0.9, 1.95, 1.69], ["Te", 0.92, -1.96, 1.7], ["Te", -0.85, -1.96, -1.77], ["Te", -0.99, 1.95, -1.78], ["As", 1.61, -2.16, -2.82], ["As", -1.54, 1.99, 2.99], ["As", -1.54, -2.15, 2.91], ["As", 1.27, 2.35, -3.12], ["As", -0.1, -4.21, 0.07], ["As", -0.17, 4.25, 0.09], ["As", -2.38, -0.04, -4.14], ["Te", 2.74, 0.02, 4.03], ["Te", -2.61, -4.03, 1.1], ["Te", -0.78, -0.03, 4.89]], "+1, not settled": [["Te", 0.89, 1.91, 1.73], ["Te", -2.44, -0.01, 1.23], ["Te", 2.34, -0.04, -1.42], ["Te", -0.94, 1.91, -1.77], ["Te", 0.87, -1.98, 1.74], ["Te", -0.86, -1.99, -1.75], ["As", 1.61, -2.18, -2.8], ["As", -1.57, 1.96, 2.99], ["As", -1.63, -2.08, 2.92], ["As", 1.35, 2.25, -3.09], ["As", -0.1, -4.19, 0.13], ["As", -0.14, 4.19, 0.11], ["As", -2.43, -0.05, -4.14], ["Te", 2.75, -0.02, 4.05], ["Te", -2.62, 4.0, 1.2], ["Te", -2.62, -4.06, 1.15]], "-1, not settled": [["As", 1.09, -1.52, -1.82], ["Te", 2.47, 0.79, -1.01], ["Te", -1.52, -1.8, -1.49], ["Te", 0.67, -1.8, 2.03], ["Te", -2.46, 0.2, 1.32], ["Te", -0.96, 2.1, -1.58], ["Te", 0.68, 2.07, 1.88], ["As", 1.42, 2.62, -2.66], ["As", -0.35, -3.99, 0.49], ["As", -1.83, -1.81, 3.16], ["As", -1.72, 2.11, 3.17], ["As", -0.33, 4.29, 0.35], ["Te", 2.33, -3.87, -0.73], ["As", -2.63, 0.21, -3.9], ["Te", -0.16, 0.16, -4.78], ["Te", 4.37, -1.76, 1.45]]}}}, "notes": {"on all the methods": ["Charges from +3 to −3 were calculated, in a supercell of 50 atoms whose images lie 10.0 Å apart. There, at one mean-value k-point, away from Γ, VASP relaxed 175 defect structures with PBEsol, and then, with r²SCAN+rVV10, the best at each charge that the defect held. A relaxation stops, often at its first step in the second functional, once it is predicted to gain under 4 meV more in the first or 8 meV in the second (16 after its first step), and that gain is counted. One that runs out of steps may have up to 50 meV left. The size correction (after Kumagai and Oba) uses a static permittivity of 21 to 140 by axis. Of the structures in PBEsol, 76 began from random distortions on the reported site, at charges of +3, +2, +1, 0, −1, −2 and −3, and twelve of these came to no usable end. Where PBEsol left other forms near the best there, the lowest few were relaxed in r²SCAN+rVV10 too. Last, twelve in PBEsol began from the best structure of a nearby charge. That stage found no clearly lower state that is counted. Since the first supercell's size can decide between close structures, 13 more of them, at charges of +3, +2, +1, 0, −1, −2 and −3, were relaxed in r²SCAN+rVV10 in a larger one too. No clearly lower state came of that. Each of two sites of As had its own search through the charges. The numbers here are for the site As2, on which the defect costs least in r²SCAN+rVV10, to within 0.05 eV, at a charge of −1.", "The levels on the other site are only for information, and are from r²SCAN+rVV10's energies in the first supercell, counted from HSE06's valence-band top. On As1 it costs 0.76 eV more in mid-gap, and has (+3/+2) at 0.21 eV; (+2/−1) at 0.35 eV; (−1/−2) at 0.48 eV.", "At a charge of 0 and −2 the larger supercell changed the energy by far more than is usual, so the two cells may have relaxed to different structures, and the energies and levels there are less sure.", "Only the nearest neighbours are listed, so longer bonds may be left out.", "An element's sites are numbered in the order in which the structure lists them.", "Every value leaves out spin–orbit coupling, which in r²SCAN+rVV10 narrows the host's gap by 0.14 eV (26%). It is strong in the 5d shell of W, so any level or spin that involves that shell is less sure.", "The host was relaxed with its symmetry kept. On a coarser k-mesh that both codes took, VASP's gap with the supercell's PAW files differs from our DFT code's in HSE06 by −0.042 eV (−5.5%), and in DD-RSH-CAM by −0.019 eV (−3.1%). The conduction-band bottom is set by our DFT code's gap, so depths below it from VASP's cells would change by as much against VASP's own.", "DD-RSH-CAM's share of exact exchange comes from the electronic permittivity in r²SCAN, and wasn't made self-consistent. Fitted to the screening in the random-phase approximation on r²SCAN's bands, its inverse range is 1.20 Å⁻¹.", "The search can still miss a lower structure. In 91 settled defects of a random sample, twelve further random starting structures at each charge that they held lowered the least energy at some Fermi level by over 0.1 eV in 11, in r²SCAN's first supercell. The median of those falls was 0.4 eV (17% of the gap), and the largest 1.9 eV. Counting unstable charges too, 27 of 424 states fell by over 0.1 eV. This record's values include no such further random structures.", "To scale any error here, 0.1 eV is 13% of this crystal's gap in HSE06. The tests and other runs of ours that the methods' notes cite mostly used earlier builds of the programs."], "on r²SCAN+rVV10": ["Aligned by the mean electrostatic potential, HSE06's valence-band top lies 0.15 eV below r²SCAN+rVV10's, and its conduction-band bottom 0.09 eV above r²SCAN+rVV10's, whose gap is 0.52 eV with the supercell's settings. Unless it is said below, a deep level stays put while those edges move, so its depth changes by that edge's shift.", "With r²SCAN+rVV10, VASP also relaxed the states that are stable or nearly so in a larger supercell, of 100 atoms whose images lie 14.6 Å apart, and corrected them likewise. That changed their energies by +0.53 eV at +3, +0.49 eV at +2, +0.32 eV at +1, +0.48 eV at 0, +0.45 eV at −1, +0.64 eV at −2 and +0.70 eV at −3. In that cell they and the perfect crystal were last relaxed with four k-points in place of one, which by itself changed their energies by up to 0.03 eV, except that a state with a trapped or a widely spread carrier kept one, and takes that change from a state without it. The results include those changes, while the structures and the relaxation that follows a capture are the first cell's. Any other charge takes the change of the nearest one that was repeated. Counting from the valence-band top, the first cell alone gave (+3/+2) at 0.21 eV; (+2/+1) at 0.35 eV; (+1/−1) at 0.55 eV; (−1/−2) at 0.60 eV. A still larger cell might move (+2/+1) and the formation energy by up to as much again, either way.", "The level (+1/0) isn't given: a further electron may well be held like the one before it, but this method can't show how deeply. Whatever that state's energy, the charges +1 and −1 cross 0.61 eV above the valence-band top and 0.15 eV below the conduction-band bottom, so the donor level is at least that deep.", "At a charge of +2 the defect can capture an electron from the conduction-band bottom, which frees 0.58 eV. The atoms then move, by 3.3 amu^½ Å in mass-weighted distance. Any error in HSE06's gap passes into these energies. With the atoms held, the captured electron's level lies near its band as the supercell's own run has that, which needn't be at the edge from which these energies count. So it may be mixed with that band's states, which would weaken the forces, and the relaxation energy, the phonons' energy, the Huang–Rhys factor, the barrier and any emission aren't settled. This isn't the light of a transition within W's own d or f shells, which wasn't calculated. In our tests of an earlier version of this method in GaN, emission peaks were 0.15 to 0.9 eV too low, or 4 to 26% of its gap.", "At a charge of −1 at least one starting structure didn't settle, or moved atoms too far out for this cell, and is left out. Where W has a partly filled d or f shell, its levels are less sure, since r²SCAN misplaces such a shell. The spin isn't settled, since in the first supercell, with no unpaired electrons the charge of −1 lies only about 0.06 eV higher than with two. That near the valence-band top, and at so high a charge, (+3/+2) and (+2/+1) may not lie in the gap at all, given the error of the correction for the cell's size.", "These further numbers aren't settled. By r²SCAN+rVV10's own states, at +3, +2, +1, 0, −1, −2 and −3, (+1/0) lies 0.05 eV inside the conduction band.", "Whether a charge more negative than 0 is stable isn't known, since that turns on an energy that this method can't give.", "These numbers aren't settled, and are only for information. The charges that came out stable are +3, +2, +1 and −1. With the Fermi level at the valence-band top, the formation energy came out at 1.56 eV or less at a charge of 0, 2.02 eV at −1, 2.82 eV at −2 and 3.69 eV at −3. A bound isn't a run's energy, but that of the next charge with a weakly bound carrier added. Counted from the valence-band top, the runs put the level (+1/−1) at 0.61 eV.", "The charge +2 is stable by only 0.01 eV, which is within this method's error, so it may not be stable at all.", "The chemical potentials rest on energies at 0 K in r²SCAN+rVV10, by our DFT code, of the elements, the host and any competing phases, each relaxed within its symmetry and searched for lower magnetic states in small cells. Those phases were picked from lists of known and predicted crystals by earlier calculations and learned potentials' estimates, so one may have been missed. Unmeasured cells that seem to be only the host with a little of the guest weren't counted."], "on HSE06": ["Our DFT code then relaxed the perfect cell and eleven of the defect's structures in HSE06, on the same lattice but without dispersion forces. The perfect cell's atoms moved by up to 0.03 Å, which gained 0.08 eV, and the defect's structures were given the same moves beforehand. The valence-band top and the gap of 0.73 eV are HSE06's by our DFT code for the crystal's own cell, whose atoms were relaxed likewise, but on a k-mesh and with its symmetry kept. That narrowed the gap by 0.03 eV.", "At each structure's end our DFT code searched for a lower electronic state, with the net spin free. The atoms were held in that search, so it can miss a state that is lower only once they have moved. For the states that count it found none more than 0.03 eV lower.", "With r²SCAN+rVV10, VASP also relaxed the states that are stable or nearly so in a larger supercell, of 100 atoms whose images lie 14.6 Å apart, and corrected them likewise. That changed their energies by +0.53 eV at +3, +0.49 eV at +2, +0.32 eV at +1, +0.48 eV at 0, +0.45 eV at −1, +0.64 eV at −2 and +0.70 eV at −3. In that cell they and the perfect crystal were last relaxed with four k-points in place of one, which by itself changed their energies by up to 0.03 eV, except that a state with a trapped or a widely spread carrier kept one, and takes that change from a state without it. HSE06 wasn't run in that cell, and its energies at those charges are given the same changes. A still larger cell might move a level by up to as much again, either way. Any other charge takes the change of the nearest one that was repeated.", "As the Fermi level rises through the gap, the defect's charge seems to go from +3 to +2, then +1, then −1. (+3/+2) lies 0.06 eV above the valence-band top and 0.67 eV below the conduction-band bottom. (+2/+1) lies 0.10 eV above the valence-band top and 0.63 eV below the conduction-band bottom. (+1/−1) isn't settled: at a charge of 0, a further electron may well be held like the one before it, but this method can't show by how much. Whatever that state's energy, the charges +1 and −1 cross 0.57 eV above the valence-band top and 0.16 eV below the conduction-band bottom, so the donor level is at least that deep. The charge of −1 may not be stable at all, since the state at a charge of 0 may lie lower.", "Counting from the valence-band top, the study from r²SCAN+rVV10's energies, in HSE06's gap of 0.76 eV on r²SCAN's structure, has (+3/+2) at 0.17 eV; (+2/+1) at 0.18 eV; (+1/−1) unsettled at 0.61 eV. Not all of that study's levels are settled.", "The defect's own relaxation in HSE06 gained 0.04 eV at +3, 0.04 eV at +2, 0.04 eV at +1, 0.04 eV at 0, 0.05 eV at −1, 0.05 eV at −2 and 0.05 eV at −3.", "At a charge of −1 at least one starting structure didn't settle, or moved atoms too far out for this cell, and is left out. Where W has a partly filled d or f shell, its levels are less sure, since its starting structures and spins come from semilocal functionals, and a hybrid too can misplace such a shell. That near the valence-band top, and at so high a charge, (+3/+2) and (+2/+1) may not lie in the gap at all, given the error of the correction for the cell's size.", "These further numbers aren't settled. By HSE06's own states, at +3, +2, +1, 0, −1, −2 and −3, (+1/0) lies 0.08 eV inside the conduction band.", "The charge +2 is stable by only 0.02 eV, which is within this method's error, so it may not be stable at all."], "on DD-RSH-CAM": ["Our DFT code then relaxed the perfect cell and eleven of the defect's structures in DD-RSH-CAM, on the same lattice but without dispersion forces. The perfect cell's atoms moved by up to 0.02 Å, which gained 0.01 eV, and the defect's structures were given the same moves beforehand. The valence-band top and the gap of 0.60 eV are DD-RSH-CAM's by our DFT code for the crystal's own cell, whose atoms were relaxed likewise, but on a k-mesh and with its symmetry kept. That hardly changed the gap. DD-RSH-CAM's share of exact exchange falls from 100% at short range to 3% at long range, which is the inverse of the crystal's electronic permittivity, and is half way between at 0.4 Å.", "At each structure's end our DFT code searched for a lower electronic state, with the net spin free. The atoms were held in that search, so it can miss a state that is lower only once they have moved. For the states that count it found none more than 0.03 eV lower.", "With r²SCAN+rVV10, VASP also relaxed the states that are stable or nearly so in a larger supercell, of 100 atoms whose images lie 14.6 Å apart, and corrected them likewise. That changed their energies by +0.53 eV at +3, +0.49 eV at +2, +0.32 eV at +1, +0.48 eV at 0, +0.45 eV at −1, +0.64 eV at −2 and +0.70 eV at −3. In that cell they and the perfect crystal were last relaxed with four k-points in place of one, which by itself changed their energies by up to 0.03 eV, except that a state with a trapped or a widely spread carrier kept one, and takes that change from a state without it. DD-RSH-CAM wasn't run in that cell, and its energies at those charges are given the same changes. A still larger cell might move a level by up to as much again, either way. Any other charge takes the change of the nearest one that was repeated.", "As the Fermi level rises through the gap, the defect's charge seems to go from +3 to +1, then −1. (+3/+1) lies 0.00 eV above the valence-band top and 0.60 eV below the conduction-band bottom. It takes more than one electron at once, but there the charge +2 lies 0.01 eV higher, so near that a negative U isn't shown. (+1/−1) isn't settled: at a charge of 0, a further electron may well be held like the one before it, but this method can't show by how much. Whatever that state's energy, the charges +1 and −1 cross 0.47 eV above the valence-band top and 0.13 eV below the conduction-band bottom, so the donor level is at least that deep. The charge of −1 may not be stable at all, since the state at a charge of 0 may lie lower.", "Counting from the valence-band top, the study from r²SCAN+rVV10's energies, in HSE06's gap of 0.8 eV, has (+3/+2) at 0.17 eV; (+2/+1) at 0.18 eV; (+1/−1) unsettled at 0.61 eV. That puts (+3/+2) 0.59 eV and (+2/+1) 0.58 eV below HSE06's conduction-band bottom. Not all of that study's levels are settled.", "At a charge of −3 it can rearrange, but the best such structure that was found misses being stable by 0.11 eV where it comes nearest: it has 2 As at 2.52 Å and 6 Te at 2.84 to 2.90 Å, where As had 6 Te at 2.75 to 2.98 Å, and lies 0.7 Å off the site, and 2 As atoms have moved 0.7 Å towards the defect's site.", "The defect's own relaxation in DD-RSH-CAM gained 0.04 eV at +3, 0.02 eV at +2, 0.02 eV at +1, 0.03 eV at 0, 0.03 eV at −1, 0.07 eV at −2 and 0.07 eV at −3.", "At a charge of −1 at least one starting structure didn't settle, or moved atoms too far out for this cell, and is left out. Where W has a partly filled d or f shell, its levels are less sure, since its starting structures and spins come from semilocal functionals, and a hybrid too can misplace such a shell. That near the valence-band top, and at so high a charge, (+3/+1) may not lie in the gap at all, given the error of the correction for the cell's size.", "These further numbers aren't settled. By DD-RSH-CAM's own states, at +3, +2, +1, 0, −1, −2 and −3, (+1/0) lies 0.13 eV inside the conduction band."]}, "run_times": ["HSE06 single point, with a search for lower states, in our DFT code (50 atoms): 313 s on 8 vCPUs (AMD EPYC).", "HSE06 relaxation, with a search for lower states, in our DFT code, 12 runs (50 atoms): 403 to 2,215 s each on 8 vCPUs (AMD EPYC, Intel Xeon).", "HSE06 band edges of the host in our DFT code, 2 runs (10 atoms): 56 to 106 s each on 16 vCPUs (Intel Xeon).", "HSE06 relaxation of the host's own cell in our DFT code (10 atoms): 131 s on 8 vCPUs (Intel Xeon).", "DD-RSH-CAM single point, with a search for lower states, in our DFT code (50 atoms): 713 s on 8 vCPUs (Intel Xeon).", "DD-RSH-CAM relaxation, with a search for lower states, in our DFT code, 13 runs (50 atoms): 447 to 2,581 s each on 8 vCPUs (AMD EPYC, Intel Xeon).", "DD-RSH-CAM band edges of the host in our DFT code, 2 runs (10 atoms): 115 to 121 s each on 16 vCPUs (Intel Xeon).", "DD-RSH-CAM relaxation of the host's own cell in our DFT code (10 atoms): 118 s on 8 vCPUs (Intel Xeon).", "HSE06 single point of a reference in our DFT code, 2 runs (1 to 2 atoms): 14 to 73 s each on 8 vCPUs (AMD EPYC, Intel Xeon).", "r²SCAN+rVV10 single point, with a search for lower states, in our DFT code, 5 runs (50 atoms): 56 to 224 s each on 8 vCPUs (AMD EPYC, Intel Xeon).", "r²SCAN+rVV10 single point of a reference in our DFT code, 2 runs (1 to 2 atoms): 8 to 9 s each on 8 vCPUs (Intel Xeon).", "G₀W₀ of the host in our DFT code (10 atoms): 92 s on 16 vCPUs (Intel Xeon).", "G₀W₀ of a doped supercell in our DFT code (50 atoms): 88 s on 16 vCPUs (AMD EPYC)."]}